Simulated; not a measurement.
{"film": "amorphous In–Ga–Zn oxide (In:Ga:Zn = 10:1:1)", "defect": "an oxygen vacancy", "method": "Plane-wave PAW DFT in VASP 6.6.1, with the potentials In_d, Ga_d_GW, Zn, O and H, at 450 eV, in a periodic amorphous cell of about 72 metal atoms, made self-consistent at the one k-point (¼, ¼, ¼). Each run begins with a rough one in PBEsol, which in a charged cell gives a BRMIX warning, as it starts from neutral atoms. Every run is a single point at a structure that r²SCAN relaxed in our DFT code, in a cell that a learned potential had quenched. A defect's structure is a minimum from a search about one site. It needn't be the lowest there, nor its charge the stable one. The cell has one defect for about 100 O, and a uniform background cancels any charge. Its O are matched to the perfect film's by the least movement, which also names any vacant site, and a distance from the defect is from the nearest of that site and its H. The O K edge is the absorption of X-rays by one O's 1s electron, in the dipole approximation, as the mean of three polarisations. The cell is made self-consistent, without spin, with a whole 1s electron or half of one taken from that O and from the cell, in the meta-GGA r²SCAN or LAK. With that density held, the empty levels are found at four special k-points. A line's energy is its level, plus the cost in total energy of the whole hole in the same functional, plus one constant for each method, which puts crystalline ZnO's highest peak at 537.6 eV, the median of seven published spectra, which span 1.1 eV. Lines are Gaussians, 1 eV wide at half height, and there are no vibrations or excitations of a second electron. Everything is for 528 to 548 eV. The edge is where the cross-section first reaches 0.25 Mb, the mean energy is weighted by it, and a peak is a maximum that stands out by 3% of the highest. An initial-state shift is the depth of r²SCAN's 1s level with no hole, less the mean in the perfect cell. For that, the levels of the half of the atoms that lie furthest from the defect are aligned with the perfect cell's. The O is the hydroxyl's, or at a vacancy the one within 4 Å whose level the vacancy changes most, up or down. It's compared with the O at the same site of the perfect film. A film's spectrum would be the mean over all its O. The initial-state shifts aren't corrected for the charged defect's periodic images or background. In, Ga and Zn count as bonded to O within 2.65, 2.35 and 2.5 Å, and to H within 2.45, 2.2 and 2.25, and H to O within 1.3.", "film's_making": "The film is modelled by 7 cubic, periodic and stoichiometric cells of 177 atoms, with no surface and no hydrogen of their own. A learned potential cooled each from a melt, at 30 K/ps from 1,900 to 700 K, at no pressure. Most compositions were cooled more slowly, but those like this one then tend to crystallise. 1 more of this film's cells was dropped for beginning to crystallise. r²SCAN relaxed the cells to zero pressure, though a cube keeps a shear stress of about 1 GPa, and aged them: it put a vacancy (neutral, and +2) or a proton at each O, or a hydride beside each metal atom, relaxed, undid that and relaxed again, and kept any form that was over 0.04 eV lower with no O–O or metal–metal bond. A wider search can still find lower ones. A sputtered or ALD film isn't made so, and its structure may differ.", "known_errors": "At three sites in r²SCAN with a whole hole, a 3×3×3 mesh in place of the four k-points changed the cross-section by 1% on average, and moved the edge and peaks by at most 0.1 eV, though a faint peak can come or go. No larger cell was tried, and no second code has repeated a spectrum.", "lab_check": "Six measured peaks of crystalline β-Ga₂O₃, In₂O₃ and Mg(OH)₂ were compared with our nearest ones. On the scale that we had fixed beforehand, from the highest peaks of ZnO and MgO, r²SCAN's with a whole hole were 1.0 eV off on average, or 30% of the peaks' spacing, which misses our bar of 15%. That matched different peaks of MgO, so after seeing the spectra we set the scale here on ZnO alone. On it the miss is 0.5 eV (15%) with a whole hole in either functional, which is no fresh test. Half a hole does as well on the oxides, but gives no separate first peak in the hydroxide. The heights weren't checked, and we found no measured spectrum of a film like these or of a defect.", "series": "O K edges: oxygen vacancies in amorphous In–Ga–Zn oxide (In:Ga:Zn = 10:1:1)", "cell": {"name": "cell 3, site 114", "atoms_with_no_defect": "In60 Ga6 Zn6 O105", "side_Å": 13.24, "film's_density_g/cm³": 6.57}, "charge": "+2", "metals_about_the_vacant_site_in_the_perfect_film": "In4", "atoms_within_4_Å_of_the_defect_or_described_below,_by_their_numbers_in_this_cell,_xyz_in_Å": "the vacant site: 0.00 0.00 0.00; O 133: 1.42 -1.20 0.40; O 143: -1.34 1.04 1.21; In 42: -1.27 1.23 -1.12; In 7: 0.80 1.59 1.45; O 105: 0.51 2.41 -0.42; In 30: -1.94 -0.94 1.64; O 139: -1.19 -2.47 0.48; In 51: 2.33 -1.07 -1.44; O 162: -2.50 -0.35 -1.66; O 134: 0.32 -1.79 -2.41; In 34: -1.58 -2.26 -1.54; O 172: 1.82 0.41 2.71; O 157: -0.41 1.30 -3.00; In 35: 0.67 -2.85 1.54; O 137: 2.10 0.64 -2.66; O 86: 3.48 0.43 -0.10; O 129: -0.46 -1.74 3.07; In 49: 3.31 -0.89 1.49; O 141: -2.24 2.98 -0.61; In 33: 1.90 2.62 -1.97; O 158: -3.86 -0.40 0.89", "O": "atom 143", "is": "the most changed O within 4 Å", "neighbours_(and_how_many_O_each_metal_has)": "In at 2.11 Å (5 O), In at 2.23 Å (4 O), In at 2.25 Å (5 O), In at 2.34 Å (5 O)", "from_the_defect_Å": 2.09, "in_the_perfect_film": "In at 2.06 Å (5 O), In at 2.08 Å (6 O), In at 2.18 Å (5 O)", "moved_from_there_Å": 0.77, "initial-state_shift_in_r²SCAN_eV": 0.88, "of_which_the_change_from_the_perfect_film_eV": 0.91, "absorption_in_the_perfect_film": {"cross-section_in_Mb_at_every_0.5_eV_from_528_eV": {"r²SCAN, whole hole": "0.00 0.00 0.00 0.00 0.02 0.07 0.18 0.38 0.63 0.86 0.95 0.90 0.71 0.51 0.55 0.76 0.84 0.76 0.67 0.63 0.60 0.54 0.46 0.38 0.37 0.40 0.42 0.42 0.42 0.43 0.40 0.40 0.41 0.42 0.42 0.39 0.34 0.31 0.32 0.34 0.34", "r²SCAN, half a hole": "0.00 0.00 0.00 0.02 0.05 0.13 0.24 0.38 0.58 0.82 1.01 1.02 0.78 0.59 0.69 0.88 0.94 0.93 0.88 0.82 0.79 0.71 0.55 0.47 0.48 0.50 0.49 0.49 0.50 0.47 0.47 0.48 0.49 0.49 0.48 0.43 0.37 0.36 0.37 0.37 0.37", "LAK, whole hole": "0.00 0.00 0.00 0.00 0.02 0.08 0.20 0.41 0.63 0.84 0.92 0.86 0.68 0.51 0.58 0.76 0.82 0.73 0.65 0.60 0.56 0.51 0.45 0.37 0.35 0.39 0.41 0.41 0.41 0.42 0.38 0.39 0.40 0.41 0.41 0.38 0.33 0.30 0.31 0.33 0.34"}, "peaks_in_eV_(and_Mb)": {"r²SCAN, whole hole": "533.0 (0.95), 535.9 (0.84), 542.3 (0.43), 544.6 (0.42)", "r²SCAN, half a hole": "533.2 (1.05), 536.1 (0.94), 540.6 (0.50), 544.2 (0.50)", "LAK, whole hole": "533.0 (0.92), 535.9 (0.83), 542.3 (0.42), 544.7 (0.41)"}, "edge_eV": {"r²SCAN, whole hole": 531.19, "r²SCAN, half a hole": 531.02, "LAK, whole hole": 531.12}, "mean_energy_eV": {"r²SCAN, whole hole": 538.24, "r²SCAN, half a hole": 538.31, "LAK, whole hole": 538.19}}, "absorption_with_the_defect": {"cross-section_in_Mb_at_every_0.5_eV_from_528_eV": {"r²SCAN, whole hole": "0.00 0.00 0.00 0.00 0.00 0.02 0.09 0.33 0.83 1.15 1.20 1.08 0.81 0.54 0.44 0.51 0.57 0.59 0.56 0.59 0.65 0.60 0.50 0.43 0.41 0.42 0.43 0.43 0.43 0.40 0.39 0.39 0.35 0.34 0.36 0.34 0.30 0.31 0.38 0.47 0.55", "r²SCAN, half a hole": "0.00 0.00 0.00 0.00 0.01 0.05 0.15 0.41 0.83 1.21 1.35 1.23 0.95 0.73 0.64 0.63 0.69 0.71 0.65 0.72 0.85 0.76 0.60 0.52 0.51 0.51 0.51 0.52 0.50 0.48 0.47 0.43 0.41 0.43 0.41 0.35 0.32 0.37 0.44 0.53 0.59", "LAK, whole hole": "0.00 0.00 0.00 0.00 0.01 0.03 0.12 0.42 0.93 1.14 1.14 1.02 0.75 0.51 0.44 0.52 0.58 0.56 0.51 0.54 0.61 0.56 0.47 0.41 0.38 0.40 0.42 0.43 0.44 0.41 0.39 0.38 0.36 0.34 0.35 0.34 0.31 0.32 0.41 0.50 0.55"}, "peaks_in_eV_(and_Mb)": {"r²SCAN, whole hole": "532.9 (1.20), 536.4 (0.59), 538.0 (0.65)", "r²SCAN, half a hole": "533.0 (1.35), 536.3 (0.72), 538.0 (0.85)", "LAK, whole hole": "532.7 (1.15), 536.0 (0.58), 538.0 (0.61), 541.9 (0.44)"}, "edge_eV": {"r²SCAN, whole hole": 531.39, "r²SCAN, half a hole": 531.23, "LAK, whole hole": 531.28}, "mean_energy_eV": {"r²SCAN, whole hole": 538.19, "r²SCAN, half a hole": 538.16, "LAK, whole hole": 538.19}}, "change_from_the_perfect_film_eV": {"edge": {"r²SCAN, whole hole": 0.2, "r²SCAN, half a hole": 0.21, "LAK, whole hole": 0.16}, "mean energy": {"r²SCAN, whole hole": -0.05, "r²SCAN, half a hole": -0.15, "LAK, whole hole": 0.01}}, "run_times": ["r²SCAN ground state, with core levels and field gradients, in VASP, 2 runs (176 to 177 atoms): 609 to 698 s each on 16 vCPUs (AMD EPYC, Intel Xeon).", "r²SCAN single point with a core hole, and its absorption at that density, in VASP, 2 runs (176 to 177 atoms): 1,822 to 2,448 s each on 16 vCPUs (AMD EPYC, Intel Xeon).", "r²SCAN single point with half a core hole, and its absorption at that density, in VASP, 2 runs (176 to 177 atoms): 1,677 to 2,082 s each on 16 vCPUs (AMD EPYC, Intel Xeon).", "LAK single point with a core hole, and its absorption at that density, in VASP, 2 runs (176 to 177 atoms): 1,799 to 2,129 s each on 16 vCPUs (AMD EPYC, Intel Xeon).", "LAK ground state, with core levels and field gradients, in VASP, 2 runs (176 to 177 atoms): 1,110 to 1,161 s each on 16 vCPUs (AMD EPYC, Intel Xeon)."]}